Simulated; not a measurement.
{"material": "amorphous SiO₂/largely crystalline HfO₂ with an oxide layer of 50% Ba and 50% Nb", "family": "dipole layers between amorphous silica and largely crystalline hafnia", "design": {"dopant": "Ba", "codopant": "Nb", "share": 50}, "added_cations_1e14_per_cm2": {"Ba": 3.63, "Nb": 3.63}, "method": "Learned potentials made this structure. NEP89 quenched the two films, and PET-MAD relaxed them, and then, with every mass set to 25 u, melted the middle of the stack at 5000 K, held it at 3200 K for 4.5 ps, cooled it to 1400 K in 9 ps and then to 100 K, and relaxed it. r²SCAN at 500 eV (PAW, Γ point, dipole correction) then relaxed it for up to 12 steps, towards 0.12 eV/Å. Atoms tagged 0 stayed where the potentials put them, and those tagged 2 moved as one body. The undoped stacks' and crystalline oxides' values were calculated beforehand in the DFT code, with the same PAW files. A threshold shift is the vacuum step of a blank, which is the same stack with a layer of HfO₂, less this stack's.", "check_against_measurements": "This method missed its check: for six elements, differences between mean shifts were 0.32 V off, where 0.25 was allowed and predicting no change gives 0.44. That supports a large change's direction, and not its size. The other quantities are unchecked. No measured shift was compared for Ba. No measured shift was compared for Nb.", "limits": "There is no silicon channel, gate metal or fixed charge, and the layer was put at the interface by hand. The potentials have no explicit long-range electrostatics. PET-MAD's energies favour large dipoles more than r²SCAN's do, so it probably exaggerates differences between layers. The slab's free faces can set its gap. The melt's height is fixed by an assumed volume for each oxide, which the added thickness mostly repeats.", "note": "This is one small glass. Its step scatters from glass to glass by 0.6 to 1.2 V, depending on the layer, so only the mean of many is a prediction. A state's shares are as the DFT code divides it among the atoms, and another division would give other shares.", "zero_of_the_shifts": "The blank only adds HfO₂ to HfO₂, which should shift nothing, yet its vacuum step lies 0.26 ± 0.05 V from that of the stack with no layer, for an unknown cause. So the zero of these shifts is unsure by about that much, and those from the blank were mostly more negative than the measured ones.", "threshold_shift_of_all_cells_V": {"mean": -0.804, "standard_error": 0.074, "cells": 128, "mean_from_the_stack_with_no_layer": -0.539}, "r2SCAN": {"vacuum_step_hafnia_less_silica_eV": 1.017, "slab_gap_eV": 3.086, "highest_filled_state_shares": {"Si": 0.0, "O": 0.95, "Hf": 0.05, "Ba": 0.0, "Nb": 0.0}, "lowest_empty_state_shares": {"Si": 0.01, "O": 0.33, "Hf": 0.06, "Ba": 0.0, "Nb": 0.6}, "threshold_shift_V": -1.414, "largest_force_left_eV_per_angstrom": 0.061, "dopants": {"Ba": {"effective_coordination_number": 5.99, "oxygen_bond_angstrom": 2.759, "share_of_its_oxygens_on_Si": 0.48, "share_of_its_oxygens_on_Hf": 0.52}, "Nb": {"effective_coordination_number": 4.85, "oxygen_bond_angstrom": 1.932, "share_of_its_oxygens_on_Si": 0.22, "share_of_its_oxygens_on_Hf": 0.67}}, "Si_O_Si_bridges": 44, "oxygens_on_one_Si": 8, "O_O_bonds": 0}, "structure_from_the_learned_potentials": {"cell_angstrom": [10.5, 10.5, 31.0], "elements": "Si O O Si Si Si Si O O Si Si O Si O O O O O O Si O O Si O O O O Si O Si O Si O O O O O O Si O O O Si O Si O Si Si O Si O Si Si O O Si O O O O O O O Si O Si O O O O O O O O O O Hf O O O O O O Hf Hf O Hf Hf Hf Hf O Hf O O Hf Hf Hf O O O O O O Hf Hf O O O O O O O Hf O O Hf O O O O O Hf O Hf O O O O O O O Hf O Hf O Hf Hf O O O Hf O Hf Hf O O Ba O Nb Ba O O O O O Ba O O Nb Nb Ba O O Nb O O", "tags": "1110011111001010100011011001101010001010101110000111001010011011011101011112112112111111121112112111212211211121221112212111221212211211211122111111111111111111111111", "positions_angstrom": [[0.612, 1.606, 13.384], [3.825, 4.572, 10.989], [1.256, 8.709, 13.371], [3.596, 3.694, 6.776], [5.059, 10.08, 8.595], [5.682, 2.468, 13.883], [10.326, 5.053, 13.014], [0.334, 0.398, 12.33], [8.845, 5.13, 13.697], [10.299, 8.03, 13.162], [6.963, 6.134, 8.363], [6.933, 4.547, 8.653], [9.693, 10.282, 11.397], [4.485, 0.013, 5.385], [0.871, 4.411, 14.076], [4.47, 0.942, 7.899], [2.11, 2.038, 12.847], [0.477, 1.61, 8.042], [4.698, 9.013, 7.448], [1.615, 8.083, 7.234], [3.206, 7.213, 12.268], [10.065, 5.749, 9.504], [4.222, 6.594, 6.728], [0.19, 4.324, 11.591], [8.047, 3.346, 11.013], [10.227, 4.294, 7.385], [6.672, 10.283, 8.762], [2.827, 8.669, 13.007], [3.7, 8.719, 14.379], [5.058, 1.201, 6.382], [7.172, 2.18, 13.274], [3.952, 9.093, 5.984], [10.044, 10.398, 9.851], [4.401, 7.62, 5.448], [2.312, 8.982, 6.025], [0.42, 6.954, 7.162], [0.186, 6.565, 12.609], [8.428, 6.353, 7.66], [4.153, 3.307, 9.939], [5.656, 6.439, 7.471], [9.472, 8.784, 11.943], [4.059, 3.789, 8.323], [3.324, 1.236, 12.121], [3.47, 1.951, 10.628], [7.203, 3.232, 9.583], [4.502, 2.638, 5.932], [7.608, 0.792, 7.863], [0.862, 3.185, 7.86], [8.03, 2.126, 8.734], [5.624, 7.992, 10.41], [0.686, 1.442, 14.954], [0.765, 4.963, 10.237], [9.959, 5.845, 7.901], [2.048, 3.235, 6.759], [6.101, 8.148, 11.898], [10.395, 0.1, 8.296], [6.876, 7.233, 9.586], [1.39, 3.783, 9.286], [3.802, 5.15, 6.127], [3.139, 10.09, 12.174], [4.534, 6.798, 10.134], [8.996, 0.065, 7.434], [9.818, 6.102, 16.412], [3.335, 6.184, 10.987], [0.916, 9.347, 8.035], [8.354, 2.212, 12.192], [5.723, 2.87, 10.115], [4.767, 9.344, 9.981], [6.688, 1.162, 6.547], [1.876, 6.121, 10.358], [2.917, 7.122, 7.643], [8.577, 10.469, 15.448], [6.291, 6.029, 22.683], [2.124, 2.227, 18.648], [6.527, 4.348, 20.362], [6.823, 0.201, 25.615], [6.142, 7.993, 17.949], [5.773, 2.196, 15.471], [8.753, 5.977, 23.975], [2.384, 9.523, 19.351], [2.853, 7.704, 17.572], [10.017, 3.937, 23.233], [4.908, 3.617, 17.811], [5.739, 9.912, 20.76], [0.853, 7.013, 17.355], [6.656, 1.305, 20.736], [2.802, 0.788, 19.929], [5.58, 2.677, 19.37], [0.322, 2.316, 22.308], [5.35, 5.778, 24.484], [5.239, 6.432, 17.062], [5.659, 2.203, 22.684], [4.898, 8.087, 19.677], [3.663, 9.369, 24.443], [5.665, 6.34, 20.808], [10.414, 5.889, 22.61], [7.689, 7.556, 23.269], [1.479, 0.792, 21.464], [3.612, 7.672, 22.042], [4.008, 5.72, 15.105], [6.735, 4.779, 25.458], [7.527, 2.481, 18.642], [0.455, 7.478, 23.739], [5.583, 9.82, 24.424], [2.602, 7.691, 20.209], [6.699, 8.275, 21.546], [7.497, 2.644, 23.525], [3.997, 10.493, 21.601], [4.727, 0.767, 19.144], [1.451, 3.636, 20.993], [2.075, 2.44, 23.36], [9.171, 7.52, 21.889], [2.827, 0.512, 23.187], [6.148, 7.848, 24.595], [1.005, 8.04, 21.245], [8.675, 8.044, 20.014], [3.876, 5.436, 20.727], [6.468, 0.233, 22.807], [4.709, 4.064, 23.461], [0.54, 8.952, 16.419], [3.596, 6.509, 24.987], [3.083, 4.185, 22.172], [1.528, 6.164, 19.2], [8.441, 0.848, 19.673], [8.631, 9.235, 23.886], [9.975, 0.769, 23.33], [9.305, 2.388, 20.751], [8.988, 2.364, 25.564], [7.333, 4.759, 16.061], [1.924, 5.603, 22.952], [4.543, 1.255, 24.011], [1.29, 4.068, 19.004], [1.596, 4.811, 17.06], [8.265, 0.893, 24.445], [9.25, 9.896, 20.834], [10.334, 9.23, 22.594], [8.389, 4.02, 24.66], [9.587, 5.379, 20.773], [5.03, 8.975, 16.567], [9.943, 3.842, 18.44], [2.546, 7.636, 23.742], [1.542, 9.567, 23.491], [8.532, 4.048, 19.859], [5.311, 4.308, 16.003], [4.671, 1.474, 13.05], [7.825, 8.009, 16.711], [2.886, 0.888, 16.302], [7.201, 6.741, 19.357], [3.835, 7.499, 16.036], [6.57, 9.442, 14.044], [4.319, 2.673, 21.153], [9.883, 7.979, 18.498], [8.355, 0.704, 11.595], [9.284, 7.899, 14.395], [9.714, 2.508, 13.044], [8.926, 2.52, 16.136], [3.314, 3.379, 15.544], [9.412, 0.375, 17.977], [2.222, 4.848, 15.323], [8.243, 6.295, 15.343], [6.592, 5.639, 12.29], [7.234, 9.526, 19.176], [1.92, 6.818, 15.466], [9.3, 9.409, 16.732], [6.704, 6.912, 14.491], [5.402, 4.034, 13.797]]}, "structure_after_r2SCAN": {"cell_angstrom": [10.5, 10.5, 31.0], "elements": "Si O O Si Si Si Si O O Si Si O Si O O O O O O Si O O Si O O O O Si O Si O Si O O O O O O Si O O O Si O Si O Si Si O Si O Si Si O O Si O O O O O O O Si O Si O O O O O O O O O O Hf O O O O O O Hf Hf O Hf Hf Hf Hf O Hf O O Hf Hf Hf O O O O O O Hf Hf O O O O O O O Hf O O Hf O O O O O Hf O Hf O O O O O O O Hf O Hf O Hf Hf O O O Hf O Hf Hf O O Ba O Nb Ba O O O O O Ba O O Nb Nb Ba O O Nb O O", "tags": "1110011111001010100011011001101010001010101110000111001010011011011101011112112112111111121112112111212211211121221112212111221212211211211122111111111111111111111111", "positions_angstrom": [[0.658, 1.638, 13.378], [3.84, 4.582, 10.977], [1.288, 8.738, 13.342], [3.596, 3.694, 6.776], [5.059, 10.08, 8.595], [5.708, 2.497, 13.852], [10.354, 5.078, 13.002], [0.369, 0.428, 12.321], [8.881, 5.148, 13.682], [10.341, 8.046, 13.148], [6.963, 6.134, 8.363], [6.933, 4.547, 8.653], [9.728, 10.302, 11.402], [4.485, 0.013, 5.385], [0.904, 4.42, 14.034], [4.47, 0.942, 7.899], [2.123, 2.092, 12.774], [0.477, 1.61, 8.042], [4.698, 9.013, 7.448], [1.615, 8.083, 7.234], [3.216, 7.25, 12.227], [10.074, 5.76, 9.501], [4.222, 6.594, 6.728], [0.193, 4.34, 11.574], [8.079, 3.352, 11.003], [10.227, 4.294, 7.385], [6.672, 10.283, 8.762], [2.856, 8.705, 12.978], [3.746, 8.748, 14.33], [5.058, 1.201, 6.382], [7.193, 2.173, 13.247], [3.952, 9.093, 5.984], [10.076, 10.406, 9.85], [4.401, 7.62, 5.448], [2.312, 8.982, 6.025], [0.42, 6.954, 7.162], [0.219, 6.586, 12.574], [8.428, 6.353, 7.66], [4.166, 3.316, 9.938], [5.656, 6.439, 7.471], [9.511, 8.801, 11.931], [4.059, 3.789, 8.323], [3.338, 1.268, 12.091], [3.483, 1.953, 10.58], [7.217, 3.237, 9.593], [4.502, 2.638, 5.932], [7.608, 0.792, 7.863], [0.862, 3.185, 7.86], [8.03, 2.126, 8.734], [5.627, 7.999, 10.405], [0.784, 1.474, 14.94], [0.78, 4.976, 10.231], [9.959, 5.845, 7.901], [2.048, 3.235, 6.759], [6.12, 8.166, 11.88], [10.395, 0.1, 8.296], [6.88, 7.245, 9.569], [1.39, 3.783, 9.286], [3.802, 5.15, 6.127], [3.155, 10.126, 12.145], [4.545, 6.805, 10.108], [8.996, 0.065, 7.434], [9.884, 6.122, 16.351], [3.353, 6.197, 10.976], [0.916, 9.347, 8.035], [8.388, 2.22, 12.192], [5.737, 2.88, 10.116], [4.756, 9.342, 9.971], [6.688, 1.162, 6.547], [1.903, 6.122, 10.322], [2.917, 7.122, 7.643], [8.662, 10.471, 15.356], [6.291, 6.016, 22.61], [2.16, 2.236, 18.59], [6.529, 4.337, 20.301], [6.822, 0.192, 25.548], [6.172, 8.009, 17.918], [5.773, 2.183, 15.427], [8.752, 5.968, 23.907], [2.414, 9.49, 19.326], [2.913, 7.676, 17.533], [10.016, 3.928, 23.166], [4.939, 3.621, 17.732], [5.745, 9.897, 20.718], [0.892, 7.042, 17.323], [6.654, 1.293, 20.662], [2.809, 0.769, 19.87], [5.592, 2.672, 19.306], [0.314, 2.312, 22.242], [5.35, 5.768, 24.417], [5.297, 6.442, 16.996], [5.651, 2.209, 22.626], [4.913, 8.073, 19.611], [3.662, 9.359, 24.375], [5.674, 6.324, 20.748], [10.412, 5.88, 22.556], [7.688, 7.546, 23.201], [1.488, 0.796, 21.4], [3.661, 7.667, 21.995], [4.052, 5.775, 15.031], [6.734, 4.769, 25.391], [7.537, 2.478, 18.578], [0.454, 7.469, 23.671], [5.582, 9.81, 24.357], [2.631, 7.653, 20.182], [6.719, 8.264, 21.472], [7.496, 2.634, 23.458], [4.01, 10.505, 21.527], [4.724, 0.781, 19.049], [1.449, 3.632, 20.931], [2.074, 2.431, 23.292], [9.178, 7.504, 21.824], [2.826, 0.503, 23.12], [6.148, 7.839, 24.527], [1.031, 8.009, 21.2], [8.697, 8.043, 19.961], [3.872, 5.441, 20.661], [6.467, 0.224, 22.74], [4.708, 4.055, 23.394], [0.603, 8.961, 16.383], [3.595, 6.5, 24.919], [3.075, 4.17, 22.116], [1.531, 6.165, 19.142], [8.437, 0.843, 19.617], [8.63, 9.225, 23.819], [9.974, 0.76, 23.262], [9.3, 2.384, 20.683], [8.987, 2.355, 25.497], [7.391, 4.773, 16.042], [1.923, 5.594, 22.885], [4.542, 1.246, 23.944], [1.311, 4.07, 18.95], [1.654, 4.818, 17.015], [8.264, 0.884, 24.378], [9.275, 9.891, 20.759], [10.332, 9.225, 22.548], [8.388, 4.011, 24.592], [9.597, 5.356, 20.703], [5.072, 8.994, 16.525], [9.973, 3.831, 18.369], [2.545, 7.627, 23.675], [1.541, 9.558, 23.423], [8.539, 4.05, 19.772], [5.352, 4.39, 15.96], [4.684, 1.53, 12.999], [7.854, 8.02, 16.644], [3.134, 1.025, 16.312], [7.229, 6.737, 19.29], [3.87, 7.521, 15.984], [6.606, 9.46, 14.056], [4.321, 2.669, 21.083], [9.896, 7.987, 18.419], [8.389, 0.723, 11.57], [9.336, 7.916, 14.384], [9.743, 2.518, 13.043], [8.979, 2.504, 16.12], [3.393, 3.457, 15.449], [9.404, 0.362, 17.91], [2.254, 4.894, 15.275], [8.272, 6.323, 15.346], [6.696, 5.664, 12.255], [7.237, 9.522, 19.12], [1.963, 6.847, 15.396], [9.359, 9.409, 16.659], [6.755, 6.916, 14.434], [5.493, 4.074, 13.766]]}, "run_times": ["melt and quench of 2 cells with the learned potential PET-MAD, 64 runs (166 atoms): 2,887 to 5,037 s each on 4 vCPUs (AMD EPYC, Intel Xeon).", "r²SCAN relaxation, 128 runs (166 atoms): 111 to 1,310 s each on 16 vCPUs (AMD EPYC, Intel Xeon).", "HSE06 single point, 4 runs (166 atoms): 377 to 458 s each on 16 vCPUs (AMD EPYC)."]}